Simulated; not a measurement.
{"defect": "a dangling bond on Si, backed by three C", "passivant": "H", "place": "0.8 Å into the 4H-SiC from interface 2, 4H-SiC(11-20) under SiO₂", "stack": "SiO₂ on 4H-SiC(11-20)", "series": ["one dangling bond's passivants (at H164, a dangling bond on Si, backed by three C) in a stack of SiO₂ on 4H-SiC(11-20), by the passivant", "H on the dangling bonds in a stack of SiO₂ on 4H-SiC(11-20)"], "model": "The clean cell has 247 atoms and is 10.7 × 10.1 Å in the plane. It repeats 15 Å of 4H-SiC and 11 Å of amorphous SiO₂, with no vacuum. In the plane the 4H-SiC has r²SCAN's lattice constant (a = 3.078 Å). The film is one small, fully bonded network of about 2.2 g/cm³, which stands in for the glass. Interface 1 has seven Si–O, four C–Si and three C–O bonds to the film. Interface 2 has seven Si–O, five C–Si and two C–O bonds to the film. The cell is one of 48 networks that were annealed by switching bonds under a model of springs, with four H atoms on chosen sorts of site. The learned potential PET-MAD relaxed the lowest, and r²SCAN chose among eight for a low energy, a clean gap, a small field in the channel and a usual density. The cell was aged until 47 anneals and pushes with PET-MAD proposed nothing that r²SCAN put 0.01 eV lower. r²SCAN then relaxed its atoms and its period. A real interface has many local structures, and this is only one.", "method": "Plane-wave PAW DFT in our DFT code, with waves that fade out about a cutoff of 510 eV and end at 561, the one k-point (¼, ¼, ¼) and 0.01 eV of Gaussian smearing. The meta-GGA r²SCAN and the screened hybrid HSE06 each relaxed all the atoms, at a fixed lattice. The learned potential PET-MAD, which knows no charge, relaxed 12 starts of the bare defect and 13 with the passivant, and proposed their forms. Rough neutral single points, and then the relaxed states' orbitals, suggested which charges could be stable with the Fermi level between about -1.6 and 4.7 eV on HSE06's scale below. No charge past ±4 was tried, nor past ±2 in a cell that differs from the clean one only by an O atom or an added H. r²SCAN relaxed the likeliest forms, and any that were built by rule, with the charge +1, 0 or −1 when bare and 0 with the passivant. In each charge that the passivated one held, it also relaxed any new form among the lowest two that another learned potential found from those forms and 32 or more distortions. HSE06 relaxed the lowest of them, and further starts. Each charge's lowest state was then solved again with a free spin and a search for lower electronic states. A charge counts only if it stays at the defect, and its periodic images are removed by this study's own solution of Komsa and Pasquarello's model for layered dielectrics. The single points are only of the charges that HSE06 holds. So small a cell can't show a shallow level. A layer's band edges are calculated apart, in the same functional on a k-mesh, and lined up by the potential at its inner atoms. They are the bulk material's, and lack a thin layer's confinement, though a monolayer's are those of the lone sheet. A crystal's have r²SCAN's shift from spin–orbit coupling, which nothing else has, and a glass's lie in the tails of its bands. No energy has vibrations or temperature.", "known_errors": "Against 10 measured activation energies of H₂'s reaction with dangling bonds and of the H's loss, with zero-point terms, HSE06 was 0.35 eV off on average (16% of their size). That missed our marks, but beat predicting no change between like cases. The others' mean misses were: HISS 0.36 eV (17%), r²SCAN 0.39 eV (18%). At the Si and Ge of a channel, its barriers counted from H₂ in the gas were on average 0.33 eV too low (21%), and its energies to free an H atom 0.48 eV too high (18%). Some of the measured barriers count from H₂ dissolved in the oxide, which could move that first error by 0.1 eV (6%) either way. Those are all in Si, SiGe, SiC or SiO₂, and no other material's, passivant's or step's energy was checked. r²SCAN's anharmonic X–H stretches were on average 2.6% from 12 measured ones, some of them on free surfaces. That failed our check, as it did no better between like cases than predicting no change. Against 10 measured levels of dangling bonds at Si and SiC under SiO₂, HSE06 was 0.58 eV off on average (28% of the gap). That failed our check, as it did no better between like cases than predicting no change. On Si its +1/0 levels were on average 0.31 eV too low (28%), and its 0/−1 levels 0.13 eV too high (12%). On SiC those of a C adatom over a second-layer C, which may not be the measured centre, were 2.01 eV too high (62%). On the hollow site, which was tried afterwards, its +1/0 level was 0.43 eV too low (13%), and its 0/−1 level 0.92 eV too high (28%). Against 46 measured levels of main-group defects in bulk crystals, placed in the middle of such stacks' channels, HSE06 gave a value for 43, and was 0.13 eV off on average (7% of the gap). That missed our marks, but beat predicting no change between like cases. Against 24 measured levels of transition metals placed likewise, HSE06 was 0.18 eV off on average (13% of the gap). That passed our check. Against 9 measured levels in insulators, which are less surely assigned, HSE06 gave a value for 7, and was 0.54 eV off on average (8% of the insulator's calculated gap), mostly too low. That missed our marks, but beat predicting no change between like cases. Against 36 measured valence offsets at insulators, HSE06 was 0.73 eV off on average (36% of their size), mostly too low. That missed our marks, but beat predicting no change between like cases. HSE06's isotropic hyperfine couplings were a median of 22% from 9 measured ones. That missed our marks, but beat predicting no change between like cases. A 4×4 k-mesh moved r²SCAN's formation energies of seven defects by up to 0.03 eV (about 1%) in a stack on Si that is 12 Å wide, and a Si vacancy's by 0.18 eV (about 5%) in one of 11 Å. The search for forms had one round unless the method says two, and it can miss a lower one, above all in a glass. After one round, a harder search put some charge over 0.1 eV lower in r²SCAN in 18 of 70 random defects, by 0.55 eV on average (19% of those formation energies) and up to 1.3. After two, a third round did so in 8 of 50 others, by 0.47 eV on average (23% of those formation energies) and up to 1.0. A state with fewer than two unpaired electrons had our DFT code's light search for lower electronic states, and its standard one lowered none of 180 such states. In 139 defects, VASP's r²SCAN levels on the same structures differed by 0.02 eV on average (0.8% of the first layer's HSE06 gap). In 73 cases drawn at random, a wider search from another seed found a passivated form over 0.1 eV lower in r²SCAN for 21, by up to 3.44 eV (74% of its binding energy). In 69 cases, VASP's r²SCAN binding energy on the same structures differed by 0.03 eV on average (0.5%).", "notes": ["The passivated site is the clean stack's own, which was built round this H.", "In each charge the search preferred forms in which the passivant stays as a cap on that atom. One with other bonds can be lower.", "The lone interstitial: In HSE06's charge +1 it brings the new bonds Si85–H248 and C104–H248. In HSE06's charge −1 it brings the new bonds Si89–H248, Si101–H248, Si103–H248 and Si121–H248.", "With the passivant: No other charge was run, as no form had an orbital at the defect that could take one in that range. This cell can't show a shallow level.", "The interstitial H that some binding energies count from isn't at the named place in every charge. In HSE06 its charge −1 lies 5.3 Å into the 4H-SiC."], "conventions": "Edges, levels and orbitals count from each functional's own valence edge of 4H-SiC, where that layer comes nearest to the bare defect, though a lone interstitial inside that layer counts from the edge at its own place. A built-in field makes that edge vary with depth, which moves any energy that changes the charge. A binding energy is what it takes to remove the passivant, and a reaction energy is negative where passivation gives energy off. An energy at an edge or at mid-gap has the Fermi level there in 4H-SiC, and each defect in its lowest held charge. Atoms keep their numbers in the clean stack, added ones follow those, and z runs across the layers. Each near atom is at its periodic image nearest the defect, so a bond may cross the cell's edge. An IAO charge is an atom's charge in our DFT code's intrinsic atomic orbitals.", "band_edges_eV": {"HSE06": {"4H-SiC": {"valence": 0.0, "conduction": 3.13}, "amorphous SiO₂": {"valence": -2.11, "conduction": 5.36}}, "HISS": {"4H-SiC": {"valence": 0.0, "conduction": 3.67}, "amorphous SiO₂": {"valence": -2.43, "conduction": 6.11}}, "TASK": {"4H-SiC": {"valence": 0.0, "conduction": 2.96}, "amorphous SiO₂": {"valence": -1.93, "conduction": 6.57}}, "r²SCAN": {"4H-SiC": {"valence": 0.0, "conduction": 2.6}, "amorphous SiO₂": {"valence": -1.69, "conduction": 4.68}}, "G₀W₀ from HSE06, in the bulk crystal, on HSE06's scale, with no like correction to the defect's levels": {"known_error": "G₀W₀'s edges aren't shown to be better than the hybrids'. It has no vertex terms or vibrations, its gap of Si is 1.41 eV, or 26% over the 1.12 measured at room temperature, and a start from r²SCAN made seven crystals' gaps 6 to 15% narrower.", "4H-SiC": {"valence": -0.68, "conduction": 3.01}}}, "binding_energy_eV": {"against a free H atom": {"with both in charge 0": {"HSE06": 3.66, "HISS": 3.76, "r²SCAN": 3.69}, "at the valence edge": {"HSE06": 1.97, "HISS": 1.77, "r²SCAN": 2.45}, "at mid-gap": {"HSE06": 3.53, "HISS": 3.61, "r²SCAN": 3.69}, "at the conduction edge": {"HSE06": 3.46, "HISS": 3.51, "r²SCAN": 3.66}}, "against interstitial H, as found at one place 6.8 Å into the 4H-SiC": {"at the valence edge, where HSE06 gives that the charge +1": {"HSE06": 0.29, "r²SCAN": 1.15}, "at mid-gap, where HSE06 gives that the charge +1": {"HSE06": 3.43, "r²SCAN": 3.69}, "at the conduction edge, where HSE06 gives that the charge −1": {"HSE06": 2.29, "r²SCAN": 2.55}}}, "reaction_energy_at_mid-gap_eV": {"exchanging atoms with H₂ molecules": {"HSE06": -1.27, "HISS": -1.35, "r²SCAN": -1.36}}, "effect on the gap of 4H-SiC": {"bare, it has a deep level in the gap; with the passivant, it is neutral across the gap": ["HSE06", "HISS", "r²SCAN"]}, "lowest_held_charges_as_the_Fermi_level_rises_through_that_gap": {"bare": {"HSE06": ["+1", "0", "−1"], "HISS": ["+1", "0", "−1"], "TASK": ["+1", "0", "−1"], "r²SCAN": ["+1", "0", "−1"]}, "passivated": {"HSE06": ["0"], "HISS": ["0"], "r²SCAN": ["0"]}}, "charge_transition_levels_eV": {"bare": {"+1/0": {"HSE06": 1.69, "HISS": 1.98, "TASK": 1.42, "r²SCAN": 1.24}, "0/−1": {"HSE06": 2.94, "HISS": 3.43, "TASK": 2.84, "r²SCAN": 2.57}}, "passivated": "No deep level was found."}, "agreement_of_the_functionals": {"spread_of_the_binding_energy_at_mid-gap": "0.16 eV, or 5% of HSE06's binding energy", "all_give_the_reaction_with_the_elements_one_sign": true, "all_give_one_effect_on_the_gap": true}, "bare_at_mid-gap_in_HSE06": [{"charge": "+1", "net_spin_moment_mu_B": 0, "atoms": [{"atom": "Si9", "bonds_angstrom": {"C28": 1.79, "C10": 1.804, "C16": 1.81}, "bond_angles_degrees": [116.4, 116.6, 121.7], "iao_charge": 1.18, "iao_charge_in_the_clean_stack": 0.91}], "largest_move_of_a_host_atom_angstrom": {"within 5 Å": 0.28, "beyond": 0.13}, "localised_orbitals": [{"eV": 2.23, "spin": "both", "filling": 0.0, "share_on_the_near_atoms": 0.79, "largest_shares": {"Si9": 0.39, "C28": 0.06, "C16": 0.06}}], "included_correction_for_periodic_images_eV": 0.1}], "passivated_in_HSE06": [{"charge": "0", "net_spin_moment_mu_B": 0, "atoms": [{"atom": "Si9", "bonds_angstrom": {"H164": 1.464, "C28": 1.853, "C10": 1.87, "C16": 1.891}, "bond_angles_degrees": [106.3, 107.2, 108.7, 108.9, 110.6, 114.9], "iao_charge": 0.91, "iao_charge_in_the_clean_stack": 0.91}, {"atom": "H164", "bonds_angstrom": {"Si9": 1.464}, "iao_charge": -0.12, "iao_charge_in_the_clean_stack": -0.12}], "distances_across_the_defect_angstrom": {"Si9–H164": 1.46}, "largest_move_of_a_host_atom_angstrom": {"within 5 Å": 0.0, "beyond": 0.01}, "included_correction_for_periodic_images_eV": 0.0, "near_atoms_angstrom": {"H164": [-0.39, -0.22, -0.58], "Si9": [0.39, 0.22, 0.58], "C28": [-0.48, -0.47, 2.07], "C10": [0.39, 2.09, 0.64], "C16": [2.16, -0.39, 0.34], "O200": [1.2, 1.45, -1.87], "Si166": [2.25, 0.2, -1.56], "O214": [0.09, -2.71, -0.93], "O224": [-1.86, -0.19, -2.29], "O222": [-2.08, 1.99, -0.78], "Si21": [-2.25, 0.16, 1.99], "Si165": [-2.76, 0.56, -1.2], "Si3": [-1.37, 2.68, 0.54], "O208": [1.69, -1.08, -2.37], "Si27": [-0.5, -2.36, 1.97], "Si180": [1.37, 2.68, -0.8], "C8": [-3.12, -0.43, 0.39], "Si41": [0.41, 0.17, 3.59], "Si29": [3.08, 0.22, 1.95]}}], "hydrogen's_vibrations_in_r²SCAN": {"charge": "0", "stretches_with_only_that_bond's_atoms_moving_per_cm": [{"bond": "Si9–H164", "length_angstrom": 1.463, "with_H": {"harmonic": 2361, "anharmonic_fundamental": 2307}, "with_D": {"harmonic": 1698, "anharmonic_fundamental": 1671}}], "harmonic_modes_of_its_H_with_all_other_atoms_held_per_cm": [824, 881, 2327], "their_zero_point_energy_eV": {"H": 0.25, "D": 0.177}}, "run_times": ["r²SCAN relaxation in our DFT code, 31 runs (246 to 248 atoms): 31 to 243 s each on 16 vCPUs (AMD EPYC, Intel Xeon).", "search of the defect's forms with the learned potential PET-MAD, 4 runs (246 to 248 atoms): 174 to 766 s each on 16 vCPUs (AMD EPYC).", "r²SCAN single point with a search for lower states in our DFT code, 8 runs (246 to 248 atoms): 63 to 137 s each on 16 vCPUs (AMD EPYC).", "r²SCAN rough single points on the proposed forms in our DFT code, 10 runs (246 to 248 atoms): 19 to 87 s each on 16 vCPUs (AMD EPYC).", "HSE06 relaxation in our DFT code (247 atoms): 183 s on 16 vCPUs (AMD EPYC).", "HSE06 single point with a search for lower states in our DFT code, 6 runs (246 to 248 atoms): 26 to 31 s each on one H200.", "HSE06 relaxation in our DFT code, 5 runs (246 to 248 atoms): 12 to 21 s each on one H100.", "HSE06 relaxation in our DFT code, 6 runs (246 to 248 atoms): 12 to 24 s each on one H200.", "HISS single point with a search for lower states in our DFT code, 5 runs (246 to 247 atoms): 40 to 70 s each on one H200.", "TASK single point with a search for lower states in our DFT code, 4 runs (246 to 247 atoms): 67 to 136 s each on 16 vCPUs (AMD EPYC).", "relaxations with a learned potential, and not DFT, 7 runs (247 to 248 atoms): 4 to 15 s each on one shared H100.", "r²SCAN displacements of hydrogen in our DFT code (247 atoms): 313 s on 16 vCPUs (AMD EPYC).", "HSE06 single point with a search for lower states in our DFT code, 2 runs (248 atoms): 27 to 30 s each on one H100."]}